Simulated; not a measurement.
{"formula": "In3Ga9Sn2", "space_group": "Immm", "property": "Bader charges", "method": {"name": "r²SCAN, with Bader's analysis of the density", "program": "our DFT code", "known_error": "In our tests on over 100 crystals, our DFT code's and VASP's mean charges of an element differed by 0.01 e in the median, and by about 0.3 e at most, in perchlorates, where our DFT code's match a calculation with all the electrons."}, "notes": ["Sites are numbered by element in the order of the structure's list, and are given only where an element's atoms differ by 0.05 e or more.", "A Bader charge is not an oxidation state: in a salt it's usually smaller, and in an alloy it also counts how the atoms share the space.", "Our own script averages the atoms' charges, and gives any maximum of the density on a bond between two like atoms of a non-metal or metalloid to those atoms.", "Electrons between the atoms, as in an electride, count as an atom's unless the density has a maximum there.", "The values leave out spin–orbit coupling.", "The remaining notes are on the crystal's structure and ground state.", "r²SCAN puts grey tin, the reference for Sn, about 0.1 eV per atom too far below white tin, the metal (against the real difference in Mehl et al., arXiv:2010.07168). So a metal's formation energy can be about 0.1 eV too high for each Sn atom, as our fit to measured intermetallics also finds, with a wide scatter. That changes its energy above the hull only where elemental Sn is a competing phase."], "structure": {"cell": {"a": 4.171, "b": 10.519, "c": 13.88}, "sites": [["In", "2a", 0, 0, 0], ["In", "4i", 0, 0, 0.3064], ["Ga", "2d", 0.5, 0, 0.5], ["Ga", "8l", 0, 0.2809, 0.1623], ["Ga", "8l", 0, 0.3798, 0.3406], ["Sn", "4h", 0, 0.2015, 0.5]], "relaxed_in": "r²SCAN", "starting_structure": "a calculated one from the Alexandria database"}, "values": {"mean_charges_e": {"In": 0.3, "Ga": -0.1, "Sn": 0.01}, "charges_of_unlike_sites_e": {"In1": 0.34, "In2": 0.28, "Ga1": -0.03, "Ga2": -0.07, "Ga3": -0.16}, "mean_basin_volumes_Å3": {"In": 24.7, "Ga": 19.9, "Sn": 25.6}}, "ground_state": {"method": "r²SCAN", "program": "our DFT code", "energy_above_hull_meV_per_atom": 114, "magnetic_order": "none"}, "run_times": {"this_property": ["Our DFT code, r²SCAN single point with Bader charges (14 atoms, 288 k-points): 25 s on 16 vCPUs (Intel Xeon)."]}}